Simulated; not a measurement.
{"formula": "Nb2SbO7F", "space_group": "Cmmm", "property": "Seebeck coefficient against doping and temperature", "of": {"carriers": "holes"}, "method": {"name": "Boltzmann equation at a constant relaxation time, on r²SCAN's bands with spin–orbit coupling", "program": "The DFT code and BoltzTraP2 26.3.1", "known_error": "In our only tests with gaps over 1 eV in r²SCAN, on three oxides and TiCoSb, whose gaps reach 2.2 eV, it fell short of all 14 measured coefficients, typically by a third."}, "notes": ["BoltzTraP2 interpolated the bands from 259 k-points that symmetry leaves distinct, and misses further points near the edges by about 1 meV.", "Each mass is that of one parabolic band with as many holes and the same conductivity or Seebeck coefficient.", "The values without an axis are for grains of all orientations side by side.", "While one sign of carrier conducts, the coefficient depends on how the relaxation time changes with energy, and not on its length. The second set of values has scattering in proportion to the density of states, which in doped crystals missed measurements by more, nearly always falling short, and sometimes had the wrong sign.", "Doping only moves the Fermi level in the static crystal's bands, which is crude at 10²¹ per cm³. Phonon drag and polarons are left out, and whether the crystal can be so doped or so heated isn't calculated.", "The remaining notes are on the crystal's structure and ground state.", "The gap in r²SCAN is typically 20 to 30% too narrow, by our tests."], "caution": "Some of these results are doubtful; see the notes after them.", "structure": {"cell": {"a": 6.45, "b": 10.726, "c": 3.817}, "sites": [["Nb", "4i", 0, 0.304, 0], ["Sb", "2a", 0, 0, 0], ["O", "2d", 0, 0, 0.5], ["O", "4j", 0, 0.3207, 0.5], ["O", "8p", 0.1871, 0.1481, 0], ["F", "2b", 0.5, 0, 0]], "relaxed_in": "r²SCAN", "starting_structure": "a calculated one, made by putting other elements into a structure from the Materials Project or the Crystallography Open Database and relaxing it with the learned potential PET-OMat"}, "values": {"net_doping_per_cm3": [1e+18, 1e+19, 1e+20, 1e+21], "seebeck_coefficient_microvolt_per_K": {"300 K": [687, 488, 292, 109], "600 K": [758, 560, 362, 169], "900 K": [798, 600, 402, 207]}, "seebeck_coefficient_with_scattering_by_density_of_states_microvolt_per_K": {"300 K": [653, 455, 262, 90], "600 K": [731, 533, 336, 146], "900 K": [774, 575, 377, 184]}, "seebeck_coefficient_by_axis_microvolt_per_K": {"a": {"300 K": [676, 478, 281, 97], "600 K": [743, 544, 346, 153], "900 K": [779, 581, 383, 187]}, "b": {"300 K": [684, 486, 290, 100], "600 K": [743, 544, 346, 148], "900 K": [773, 575, 376, 178]}, "c": {"300 K": [690, 492, 295, 113], "600 K": [765, 566, 369, 176], "900 K": [806, 608, 410, 214]}}, "conductivity_over_relaxation_time_1e18_per_ohm_m_s": {"300 K": [0.012, 0.12, 1.2, 11], "600 K": [0.011, 0.11, 1.1, 11], "900 K": [0.01, 0.1, 1.0, 10]}, "conductivity_over_relaxation_time_by_axis_1e18_per_ohm_m_s": {"a": {"300 K": [0.0078, 0.078, 0.77, 6.8], "600 K": [0.0065, 0.065, 0.65, 5.9], "900 K": [0.0056, 0.056, 0.56, 5.2]}, "b": {"300 K": [0.0036, 0.036, 0.36, 3.4], "600 K": [0.0032, 0.032, 0.31, 2.9], "900 K": [0.0027, 0.027, 0.27, 2.5]}, "c": {"300 K": [0.024, 0.24, 2.4, 24], "600 K": [0.024, 0.24, 2.4, 23], "900 K": [0.023, 0.23, 2.3, 22]}}, "fermi_level_below_the_valence_band_top_eV": {"300 K": [-0.14, -0.09, -0.02, 0.07], "600 K": [-0.34, -0.22, -0.1, 0.05], "900 K": [-0.55, -0.37, -0.19, 0.01]}, "conductivity_mass_in_electron_masses": {"300 K": [2.4, 2.4, 2.4, 2.5], "600 K": [2.5, 2.5, 2.5, 2.6], "900 K": [2.7, 2.7, 2.7, 2.8]}, "seebeck_mass_in_electron_masses": {"300 K": [4.5, 4.5, 4.4, 4.0], "600 K": [3.9, 3.9, 3.9, 3.7], "900 K": [3.5, 3.5, 3.5, 3.4]}, "highest_power_factor_over_relaxation_time_1e10_W_per_m_K2_s": {"300 K": 15, "600 K": 31, "900 K": 43}, "doping_at_that_power_factor_per_cm3": {"300 K": 5e+20, "600 K": 1e+21, "900 K": 1e+21}, "seebeck_coefficient_at_that_power_factor_microvolt_per_K": {"300 K": 157, "600 K": 169, "900 K": 207}, "gap_of_these_bands_eV": 2.16}, "ground_state": {"method": "r²SCAN", "program": "dft", "energy_above_hull_meV_per_atom": 0, "magnetic_order": "none"}, "notes_on_the_results": {"notes": ["The bands have a gap of 2.16 eV, against a gap of 2.16 eV without spin–orbit coupling.", "Within 0.3 eV of their top, the valence bands have maxima at a point near k = (0.33, 0, 0.5) (2 valleys), at the zone-boundary point k = (0, 1, 0.5) (one valley, 0.08 eV lower) and at a point near k = (0.01, 0.37, 0.5) (2 valleys, 0.17 eV lower). Here k is in the reciprocal axes of the conventional cell. Valleys with a barrier of under 15 meV between them count as one.", "The highest power factor is sought among the dopings of 10¹⁷ to 10²¹ per cm³ that give the coefficient the carriers' own sign, and leave the Fermi level within 0.5 eV of the gap. At 600 and 900 K it is still rising at one of those limits."]}, "run_times": {"this_property": ["r²SCAN+SOC single point with band energies, 3 runs (11 atoms, 72 k-points): from 13 s (bands at 60 k-points) to 36 s (bands at 212 k-points) on 16 vCPUs (Intel Xeon), summing to 64 s.", "BoltzTraP2, band interpolation and Boltzmann transport (11 atoms, 9 bands, 259 irreducible k-points): 6 s on 4 vCPUs (AMD EPYC).", "BoltzTraP2, band interpolation and search for valleys (11 atoms, 9 bands, 259 irreducible k-points): 3 s on 4 vCPUs (AMD EPYC).", "Together these used 18 vCPU-minutes."]}}